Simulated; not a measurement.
{"title": "The residual resistivity of NiAl (CsCl type) with S on sites of Al, 11.8 for each 100 of all its sites, which is 24% of its Al sites", "composition, at.%": {"Ni": 50.0, "Al": 38.2, "S": 11.8}, "the perfect crystal": "NiAl (CsCl type), Pm-3m (221)", "series": ["The residual resistivity of NiAl (CsCl type) with S on sites of Al", "The residual resistivity of NiAl (CsCl type) with defects, about 12 for each 100 of all the crystal's sites", "The residual resistivity of aluminides with S on sites of Al, about 12 for each 100 of all the crystal's sites"], "method": "The Kubo–Greenwood formula, summed by our own script on the levels and velocities of plane-wave PAW DFT in VASP 6.6.1, in r²SCAN, PBEsol and LDA, all on structures that PBEsol relaxed at 400 eV on 2×2×2 k-points. Each method has one self-consistent run on each cell, on 8 other inequivalent k-points, at 400 eV, with a Gaussian smearing of 0.1 eV and the PBE PAW datasets Al, S and Ni. These cells have no spin, since PBEsol, begun with parallel moments, had kept none over 0.15 μB by the end of its relaxation, though its iterations can lose weak ones. A periodic cell conducts perfectly by itself, so each one's conductivity, as a mean over directions, was summed with an added scattering rate η of 0.1 to 0.5 eV (a Lorentzian's half width), and fitted to 1/(ρ + aη) + cη. The result is the cells' mean ρ, and the extrapolation is our own. The atoms are at rest, so it leaves out phonons, as well as grain boundaries, surfaces, spin–orbit coupling and localisation beyond the cell.", "structures found by": "Three supercells of different shapes each had 106 Ni and 106 Al sites. In each, 25 random Al atoms were replaced by S. Each cell was shaken and relaxed on the learned potential PET-MAD, and PBEsol then relaxed its atoms and its cell. The disorder is frozen in, and wasn't annealed. We didn't calculate whether the crystal would hold so much, or would hold it in this form, so a real film may instead have other defects, clusters or a second phase.", "our tests": "We compared about 680 of our results with about 3 defects for each 100 sites, in PBEsol, with the dilute limit by another method and program, which they needn't match exactly. In hosts with ample carriers, about 530 defects with no spin gave a median of 0.99 times that limit, with four fifths between 0.78 and 1.22 times, and all between 0.3 and 2.5. Another 70 weak scatterers, whose limit is under 5 µΩ·cm, gave 0.8 to 2.3 times, and 34 that were run with spin 0.2 to 1.9. In semimetals and other hosts with few carriers, 46 gave 0.1 to 3.3 times. That leaves out the cases that we call unresolved and ten whose guests lay in another place, and no larger amount was compared. The functionals share these errors, so their spread is no bound on them.", "lab check": "This method narrowly passed its lab check on crystals. r²SCAN (or PBEsol, for three with moments) was off by a factor of 1.32 on average, where our limit for passing is 1.35, against the measured residual resistivities of 21 crystals with 2 to 26% of vacancies or solutes. It gave 0.6 to 1.3 times the measured value, but 3.5 times for one nitride whose perfect crystal is unstable. It put in the right order all ten pairs that differ only in amount, and whose measured values differ by over 20%. None had interstitials or exchanged atoms, and none was of NiAl, TiN, Ru, Mo, Rh or Ir.", "doubts": ["Some of these results are doubtful; see the notes after them."], "results": {"r²SCAN": {"the residual resistivity, in µΩ·cm": 133, "the same from each cell alone, µΩ·cm": [136, 134, 129], "the same from η of 0.2 to 0.6 eV, µΩ·cm": 134, "the same for the perfect crystal, which should give zero, µΩ·cm": 0.3, "states at the Fermi level, per eV and atom": 0.36, "the perfect crystal's states there": 0.38}, "PBEsol": {"the residual resistivity, in µΩ·cm": 126, "the same from each cell alone, µΩ·cm": [128, 128, 124], "the same from η of 0.2 to 0.6 eV, µΩ·cm": 128, "the same for the perfect crystal, which should give zero, µΩ·cm": 0.3, "states at the Fermi level, per eV and atom": 0.38, "the perfect crystal's states there": 0.39}, "LDA": {"the residual resistivity, in µΩ·cm": 126, "the same from each cell alone, µΩ·cm": [127, 127, 123], "the same from η of 0.2 to 0.6 eV, µΩ·cm": 127, "the same for the perfect crystal, which should give zero, µΩ·cm": 0.3, "states at the Fermi level, per eV and atom": 0.37, "the perfect crystal's states there": 0.39}}, "the methods' range, as % of their mean": 5, "the resistivity over the number of defects for each 100 of all the sites, µΩ·cm": {"r²SCAN": 11, "PBEsol": 11, "LDA": 11}, "each element's rough share of the states at the Fermi level within the atoms' spheres, in r²SCAN, %": {"Ni": 87, "Al": 7, "S": 7}, "the relaxed cells, in PBEsol": {"density, g/cm³": 5.91, "the perfect crystal's density, g/cm³": 6.1, "swelling over the perfect crystal with as many sites, % by volume (unsure by 0.5 points or more)": 4.6, "the largest principal strain of any cell against the perfect crystal, at equal volumes, % (unsure by up to 2 points)": 2.9, "rms move of the atoms from their sites, Å": 0.43, "shortest and typical distance from an atom of the first element to the nearest of the second, Å": {"S–S": [2.71, 3.16], "S–Al": [2.29, 2.51], "S–Ni": [2.11, 2.2], "Al–Al": [2.59, 2.76], "Al–Ni": [2.29, 2.41], "Ni–Ni": [2.44, 2.66]}}, "the first cell": {"vectors, Å": [[-0.071, -11.3, 5.81], [3.111, -5.674, -11.707], [14.81, 2.835, 2.741]], "atoms, Å": [["Al", 4.8, -10.03, -7.57], ["Al", 4.65, -15.59, -4.62], ["Al", 4.85, -12.78, -4.65], ["Al", 4.51, -10.14, -1.31], ["Al", 4.45, -9.93, 1.4], ["Al", 4.48, -9.9, 4.08], ["Al", 2.94, -6.97, -4.09], ["Al", 4.35, -7.11, -1.5], ["Al", 4.48, -7.09, 1.31], ["Al", 4.54, -7.16, 4.08], ["Al", 4.89, -4.43, -7.71], ["Al", 4.44, -4.19, 1.29], ["Al", 7.65, -9.91, -7.64], ["Al", 4.26, -12.6, 1.64], ["Al", 4.53, -1.44, 1.39], ["Al", 7.7, -15.62, -4.69], ["Al", 7.58, -12.7, -4.57], ["Al", 7.55, -12.67, -1.73], ["Al", 7.33, -9.94, -4.82], ["Al", 7.2, -9.87, -1.57], ["Al", 7.58, -9.87, 1.22], ["Al", 7.68, -6.94, -7.61], ["Al", 7.34, -6.97, -1.6], ["Al", 7.44, -7.06, 1.23], ["Al", 7.49, -7.32, 4.16], ["Al", 7.76, -4.2, -7.66], ["Al", 7.65, -4.14, -1.62], ["Al", 7.55, -4.33, 1.26], ["Al", 7.77, -1.47, -1.61], ["Al", 10.61, -7.27, -7.33], ["Al", 7.62, 1.27, 1.24], ["Al", 10.4, -12.77, -1.78], ["Al", 10.11, -9.84, -4.7], ["Al", 10.4, -9.79, 1.31], ["Al", 10.49, -9.72, 4.17], ["Al", 10.43, -7.09, -4.55], ["Al", 10.51, -7.01, -1.62], ["Al", 10.39, -6.99, 1.32], ["Al", 10.42, -7.07, 4.21], ["Al", 13.65, -12.45, -4.47], ["Al", 10.63, -4.25, -7.54], ["Al", 10.64, -4.27, -4.58], ["Al", 10.43, -4.16, -1.62], ["Al", 10.36, -4.3, 1.33], ["Al", 10.33, -4.2, 4.25], ["Al", 10.52, -1.41, -1.59], ["Al", 10.51, -1.29, 1.29], ["Al", 13.38, -7.18, -7.33], ["Al", 10.68, 1.4, 1.54], ["Al", 13.19, -12.57, -1.62], ["Al", 13.25, -9.86, -1.47], ["Al", 13.29, -9.91, 1.31], ["Al", 13.3, -9.86, 4.1], ["Al", 13.54, -7.02, -4.44], ["Al", 13.39, -7.04, -1.53], ["Al", 13.38, -7.05, 1.27], ["Al", 13.33, -7.02, 4.15], ["Al", 13.26, -6.91, 7.23], ["Al", 13.5, -4.21, -7.44], ["Al", 13.36, -4.24, -4.58], ["Al", 13.11, -4.22, -1.59], ["Al", 13.21, -4.3, 1.41], ["Al", 13.35, -4.16, 4.15], ["Al", 13.28, -1.36, -4.57], ["Al", 13.28, -1.42, -1.64], ["Al", 16.33, -4.16, -7.48], ["Al", 16.46, -12.67, -1.54], ["Al", 16.16, -10.04, 1.49], ["Al", 1.31, -12.64, 1.55], ["Al", 16.2, -6.98, -1.4], ["Al", 1.38, -9.92, -1.37], ["Al", 1.35, -9.84, 1.45], ["Al", 1.38, -9.81, 4.36], ["Al", 16.25, -4.36, -4.57], ["Al", 1.62, -7.04, -1.51], ["Al", 1.45, -7.08, 1.47], ["Al", 4.57, -12.77, -7.46], ["Al", 1.44, -4.19, -1.31], ["Al", 1.43, -4.26, 1.44], ["Al", 1.36, -1.26, -1.38], ["Al", 4.49, -6.97, -10.21], ["S", 3.87, -13.1, -1.24], ["S", 4.28, -10.3, -3.92], ["S", 4.4, -7.69, -7.2], ["S", 4.71, -4.37, -5.37], ["S", 5.41, -4.72, -2.2], ["S", 4.39, -1.85, -0.97], ["S", 7.43, -10.37, 4.47], ["S", 6.61, -7.39, -4.61], ["S", 10.66, -13.19, -4.83], ["S", 8.17, -4.43, -4.54], ["S", 7.35, -4.76, 4.27], ["S", 6.59, -1.78, -4.39], ["S", 7.51, -1.59, 1.6], ["S", 9.57, -9.21, -2.05], ["S", 9.74, -12.26, 1.0], ["S", 12.34, -10.29, -4.2], ["S", 15.63, -10.15, -4.47], ["S", 13.36, -1.7, 1.87], ["S", 16.28, -6.94, -6.79], ["S", 13.54, 1.27, 0.88], ["S", 16.39, -10.15, -1.14], ["S", 16.54, -7.52, -3.63], ["S", 15.45, -3.72, -1.47], ["S", 16.49, -1.97, -4.28], ["S", 1.89, -3.94, -3.78], ["Ni", 17.84, -8.42, -6.07], ["Ni", 17.73, -14.04, -3.08], ["Ni", 3.11, -14.1, -5.82], ["Ni", 3.42, -14.03, -3.21], ["Ni", 3.65, -11.17, -5.93], ["Ni", 2.82, -11.44, -2.63], ["Ni", 2.84, -11.35, 0.07], ["Ni", 2.71, -11.18, 2.88], ["Ni", 3.12, -8.49, -8.8], ["Ni", 2.81, -8.55, -5.96], ["Ni", 3.04, -8.86, -2.69], ["Ni", 2.95, -8.57, 0.0], ["Ni", 2.93, -8.5, 2.79], ["Ni", 3.01, -5.63, -8.75], ["Ni", 3.47, -6.0, -6.25], ["Ni", 3.26, -5.17, -2.4], ["Ni", 2.91, -5.67, 0.07], ["Ni", 3.08, -5.72, 2.71], ["Ni", 2.88, -2.84, -5.41], ["Ni", 3.05, -2.53, -2.58], ["Ni", 2.7, -2.72, 0.11], ["Ni", 3.16, 0.0, -0.22], ["Ni", 6.27, -14.23, -6.09], ["Ni", 6.19, -14.22, -3.24], ["Ni", 6.23, -11.47, -6.26], ["Ni", 6.13, -11.22, -3.2], ["Ni", 6.07, -11.36, 0.09], ["Ni", 6.24, -11.2, 2.72], ["Ni", 6.11, -8.4, -8.98], ["Ni", 6.28, -8.43, -6.44], ["Ni", 5.73, -8.5, -2.89], ["Ni", 5.91, -8.45, -0.16], ["Ni", 6.0, -8.5, 2.62], ["Ni", 5.89, -8.39, 5.7], ["Ni", 6.32, -5.63, -9.16], ["Ni", 6.68, -5.43, -5.83], ["Ni", 5.08, -6.02, -3.92], ["Ni", 5.86, -5.54, -0.13], ["Ni", 6.02, -5.64, 2.65], ["Ni", 6.24, -2.86, -6.32], ["Ni", 5.78, -2.52, -2.46], ["Ni", 6.32, -2.69, 0.02], ["Ni", 6.03, -2.8, 2.67], ["Ni", 5.79, -0.19, -0.46], ["Ni", 9.16, -14.2, -3.34], ["Ni", 8.91, -11.37, -6.15], ["Ni", 8.72, -11.08, -3.13], ["Ni", 9.15, -10.91, -0.63], ["Ni", 8.99, -11.16, 2.9], ["Ni", 8.82, -8.29, -6.01], ["Ni", 8.33, -8.14, -3.5], ["Ni", 8.97, -8.37, -0.1], ["Ni", 8.98, -8.42, 2.63], ["Ni", 9.3, -8.36, 5.93], ["Ni", 9.26, -5.69, -9.02], ["Ni", 9.2, -5.59, -6.17], ["Ni", 9.06, -5.62, -2.93], ["Ni", 8.97, -5.68, -0.28], ["Ni", 8.85, -5.69, 2.84], ["Ni", 9.11, -2.89, -5.99], ["Ni", 9.27, -2.65, -3.31], ["Ni", 9.04, -2.8, -0.04], ["Ni", 9.04, -2.71, 2.63], ["Ni", 9.28, 0.21, -0.2], ["Ni", 12.06, -14.16, -3.16], ["Ni", 12.04, -11.38, -6.13], ["Ni", 11.15, -10.62, -2.38], ["Ni", 11.67, -11.36, -0.02], ["Ni", 11.79, -11.27, 2.74], ["Ni", 12.15, -8.59, -5.66], ["Ni", 12.08, -8.35, -3.06], ["Ni", 11.86, -8.42, -0.1], ["Ni", 11.91, -8.39, 2.69], ["Ni", 11.93, -8.43, 5.79], ["Ni", 12.11, -5.7, -8.88], ["Ni", 11.98, -5.69, -6.01], ["Ni", 11.91, -5.71, -3.11], ["Ni", 11.86, -5.65, -0.09], ["Ni", 11.81, -5.62, 2.83], ["Ni", 11.92, -5.61, 5.48], ["Ni", 11.96, -2.82, -6.08], ["Ni", 11.94, -2.83, -3.11], ["Ni", 11.83, -2.83, -0.08], ["Ni", 11.66, -2.86, 2.74], ["Ni", 11.9, 0.14, -0.25], ["Ni", 11.98, -0.3, 3.11], ["Ni", 14.8, -13.83, -2.9], ["Ni", 14.98, -11.19, -2.69], ["Ni", 14.74, -11.28, -0.15], ["Ni", 14.7, -11.35, 2.78], ["Ni", 14.96, -8.56, -5.97], ["Ni", 14.74, -8.55, -2.92], ["Ni", 14.91, -8.61, -0.12], ["Ni", 14.74, -8.45, 2.75], ["Ni", 14.63, -8.36, 5.72], ["Ni", 14.77, -5.61, -6.0], ["Ni", 14.8, -5.42, -2.86], ["Ni", 14.75, -5.46, -0.13], ["Ni", 14.84, -5.59, 2.68], ["Ni", 14.72, -5.6, 5.65], ["Ni", 14.95, -2.7, -5.94], ["Ni", 14.65, -2.76, -3.28], ["Ni", 14.42, -2.7, 0.18], ["Ni", 14.96, -2.95, 2.69], ["Ni", 14.85, -0.12, -0.25], ["Ni", 14.74, 0.15, 2.74]]}, "notes_on_the_results": {"doubts": ["In the relaxation up to 14% of a cell's atoms on sites moved by over 0.6 Å, so the lattice has partly rebuilt itself, and the name says only how it began.", "A relaxation stopped early, with forces of up to 0.12 eV/Å and pressures of up to 0.5 GPa."]}, "run_times": ["relaxations with the learned potential PET-MAD, and not DFT, 4 runs (212 atoms): 32 to 1,577 s each on 4 vCPUs (AMD EPYC).", "PBEsol test for moments, in VASP, 4 runs (212 atoms): 1,815 to 3,435 s each on 32 vCPUs (AMD EPYC, Intel Xeon).", "PBEsol relaxation, in VASP, 11 runs (212 atoms): 535 to 8,185 s each on 32 vCPUs (AMD EPYC, Intel Xeon).", "r²SCAN single point with optical matrix elements, in VASP, 6 runs (212 atoms): 2,829 to 6,018 s each on 32 vCPUs (AMD EPYC, Intel Xeon).", "PBEsol single point with optical matrix elements, in VASP, 6 runs (212 atoms): 1,692 to 4,267 s each on 32 vCPUs (AMD EPYC).", "LDA single point with optical matrix elements, in VASP, 6 runs (212 atoms): 1,559 to 3,003 s each on 32 vCPUs (AMD EPYC, Intel Xeon)."]}